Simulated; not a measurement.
{"formula": "KNa2CrF6", "space_group": "P2_1/c", "property": "refractive index and optical absorption", "method": {"name": "r²SCAN+U by independent particles, moved to HSE06's gap, without excitons, local fields, phonons or spin–orbit coupling", "program": "dft", "known_error": "We have no test on magnets, and in our tests on 54 other crystals with direct gaps over 1.2 eV, it missed the refractive index measured below the gap by 3% on average."}, "notes": ["In a magnet one shift for all transitions is crude, and those within an ion's own shell, which colour many such crystals, are missing.", "The onsets share the error of HSE06's gap. In our tests on 44 magnetic insulators of 3d metals, HSE06 missed the measured gap, mostly an edge of absorption, by 0.7 eV on average, and was usually too wide.", "Coordinates of k are in the reciprocal axes of the conventional cell.", "The remaining notes are on the crystal's structure and ground state.", "In our tests on five chlorides and bromides, the gap in r²SCAN with a U was up to 1.5 eV too narrow. We have tested no fluoride, whose gap may be several eV too narrow.", "r²SCAN+U can choose the wrong magnetic order, or give one to a crystal that really has none."], "caution": "The crystal's structure or ground state is in some doubt; see the notes after the results.", "values": {"refractive_index_at_long_wavelengths": 1.41, "electronic_permittivity": 1.99, "refractive_index_at_589_nm": 1.42, "birefringence_at_long_wavelengths": 0.007, "birefringence_at_589_nm": 0.007, "abbe_number": 79, "onset_of_direct_absorption_at_1_per_μm_eV": 6.1, "onset_above_band_gap_eV": 0.06, "onset_of_direct_absorption_at_10_per_μm_eV": 8.64, "direct_absorption_at_589_nm_per_μm": 0, "efficiency_of_an_ideal_solar_cell_0.5_μm_thick_by_direct_absorption_percent": 0.0}, "structure": {"cell": {"a": 5.618, "b": 6.071, "c": 9.848, "beta": 123.82}, "sites": [["K", "2a", 0, 0, 0], ["Na", "4e", 0.2148, 0.0282, 0.7166], ["Cr", "2d", 0.5, 0, 0.5], ["F", "4e", 0.1835, 0.1463, 0.4796], ["F", "4e", 0.2382, 0.7369, 0.8735], ["F", "4e", 0.4313, 0.1376, 0.3049]], "relaxed_in": "r²SCAN+U (U = 1 eV on Cr)", "starting_structure": "a calculated one from the Alexandria database"}, "ground_state": {"method": "r²SCAN+U", "program": "dft", "energy_above_hull_meV_per_atom": 46, "magnetic_order": "ferromagnetic", "kind_of_order_is_decided_in_this_method": false}, "notes_on_the_results": {"notes": ["Every transition is moved up by 1.79 eV, which makes the least direct gap 6.06 eV, as in HSE06. That is also its band gap, to within 0.02 eV.", "The transition across r²SCAN+U's least direct gap, at the zone-boundary point k = (0.5, 0, 0), is forbidden or nearly so: its Kane energy 2|p|²/m is under 0.01 eV. The first transition at that point whose mean Kane energy is 1 eV or more lies 2.81 eV higher.", "The polarisations' onsets lie close together: their spread, from where one reaches 1 per μm to where all do, is 0.03 eV.", "Up to 13 eV, the mean ε₂, smoothed by 0.1 eV, has peaks of 1.5 at 9.0 eV, 3.2 at 10.2 eV and 1.6 at 11.5 eV.", "The remaining notes are on the crystal's structure and ground state.", "The magnetic order is undecided, since the lowest states are too close to rank with confidence."]}, "run_times": {"this_property": ["HSE06 single point with band energies (20 atoms, 24 k-points, bands at 7 k-points, spin-polarised): 37 s on 16 vCPUs (Intel Xeon).", "r²SCAN+U single point with independent-particle optics (20 atoms, 144 k-points, 36-point k-mesh for the optics, 156 bands, k·p interpolation between the k-points, spin-polarised): 23 s on 16 vCPUs (AMD EPYC).", "r²SCAN+U single point with independent-particle optics (20 atoms, 144 k-points, 1 k-point for the optics, 45 empty bands, spin-polarised): 54 s on 16 vCPUs (Intel Xeon).", "Together these used 30 vCPU-minutes."]}}